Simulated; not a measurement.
{"material": "Hf0.5Zr0.5O2 with Ca on 3.12% of the cation sites and compensating vacancies on 1.56% of the O sites, as a (001) film at -3% biaxial strain", "series": ["Hf0.5Zr0.5O2 with 1 X on cation sites and 1 anion vacancy, in a cell of 32 formula units, as a (001) film at -3% strain: the element X changes", "Hf0.5Zr0.5O2 with 1 Ca on cation sites and 1 anion vacancy, in a cell of 32 formula units, as a (001) film: the strain changes", "Fluorite oxides with 1 Ca on cation sites and 1 anion vacancy, in a cell of 32 formula units, as a (001) film at -3% strain: the host changes"], "method": "Plane-wave PAW DFT in our DFT code, with static nuclei, in a neutral periodic cell of 32 formula units, Zr16Hf15CaO63. Structures were searched with the learned potential PET-MAD, which also proposed the steps, and relaxed on r²SCAN+rVV10's forces at the k-point (¼, ¼, ¼). Values in r²SCAN, PBEsol and LDA are each relaxed again in that functional, on its own lattice, and HSE06's are single points on the r²SCAN+rVV10 structures. Energies, gaps and charges are taken on four k-points that include Γ, after a search for lower electronic states, which also tries spin in the main method, and in the others if the gap is narrow. A gap is between the last filled and the first empty level there, a defect's included. The smooth cutoff is centred at 570 eV, or 510 eV in HSE06. The film is a bulk cell with no surfaces, whose plane is held at this strain from the same composition's stress-free polar phase (positive is tensile). It can stretch and shear out of that plane. The polar phase's long axis is a, its polar and spacer layers alternate along b, and its polar axis is c. Space groups are those of the pure oxides. Each phase was tested for a plateau by relaxing its atoms further, towards 0.001 eV/Å, and then its cell if they moved, and any fall of over 0.5 meV per formula unit was kept. The cations are in one fixed quasi-random arrangement. Coordinations are Hoppe's effective ones, with their weighted bond lengths. PET-MAD tried each compensating vacancy or guest anion on each site in turn, separately in each stress-free phase. The search for the tetragonal phase leans against forms in which Hf and Zr lose their eighth bond, and of two searches for a sevenfold phase, one that keeps it whole is preferred to one that half collapses. Each rival phase is clamped to the same plane, in the lowest of the orientations that fit it best. The polar phase has the film's named orientation, and is listed again in its own lowest one, which is the fair match for its rivals. Lattices are in the first one's axes. The orientations that are tried follow the pure phase's shape and symmetry, so with dopants or vacancies an untried one can lie lower. The other methods keep the main one's orientations, which needn't be their lowest, as the functionals differ in how far they favour a denser one. A phase that wasn't found may last in an orientation that fits less well. Two cells' levels are lined up by the mean electrostatic potential at their O atoms. There is no vibrational, surface or interface energy.", "known_errors": ["The checks against measurements give mean differences, for r²SCAN+rVV10 unless another method is named. Our marks were set beforehand. A value's is in brackets, and changes between compositions or stresses have to be within 50% of their size, with 80% going the right way.", "The polar phase's lattice constants, against measured ones of HfO2 with Ce, Y or Zr and of ZrO2: 0.6% off on 16 values (mark 1%). This met our marks.", "The HSE06 gap, against a film of Hf0.5Zr0.5O2: 6% too high on 1 value (mark 10%). This met our marks.", "The tetragonal phase's energy over the monoclinic's at 0 K, against the heats of that change in hot HfO2 and ZrO2: 28% too high on 2 values (mark 30%); the change is 98% off. This missed our marks.", "Whether the dopants with which one lab found a high remanent polarisation (Y, La, Sr, Ba, Nd, Sm and Er) favour polar over monoclinic HfO2, at 6.25%, more than those with a low one (Al, Ga, In, Mg, Co and Ni): 42 of 42 pairs go the right way. This met our marks. The order within either group wasn't tested.", "Which way HfO2's phases move with more Y, Sr, Ba, Mg or Ce, against experiment: 5 of 6 go the right way. This met our marks. The wrong one is Mg's.", "Other dopants weren't checked, nor the effects of vacancies or strain.", "VASP's r²SCAN+rVV10 differs by 6% on 23 energies (of 36 meV per formula unit on average).", "In undoped crystals, on 33 energies (of 47 meV per formula unit on average), the differences from the RPA are 6% for r²SCAN+rVV10, 33% for r²SCAN, 13% for PBEsol, 35% for LDA and 50% for HSE06.", "A doped cell's stress-free phases are searched twice, the second time harder. So a lower form may remain.", "Another quasi-random arrangement of the dopants changed 84 energies between phases by 24% on average, and 28 meV per formula unit at most."], "energy_over_the_polar_phase_meV_per_formula_unit": {"monoclinic (P2₁/c)": {"r²SCAN+rVV10": -20.5, "r²SCAN": -36.2, "PBEsol": -35.1, "LDA": -21.6, "HSE06": -42.4, "methods_agree_on_the_sign": "yes"}, "antipolar orthorhombic (Pbca)": {"r²SCAN+rVV10": -88.7, "r²SCAN": -82.9, "PBEsol": -82.1, "LDA": -87.3, "HSE06": -84.4, "methods_agree_on_the_sign": "yes"}, "tetragonal (P4₂/nmc)": {"r²SCAN+rVV10": 4.1, "r²SCAN": 8.5, "PBEsol": 3.0, "LDA": -12.7, "HSE06": 1.6, "methods_agree_on_the_sign": "no"}, "best-oriented polar": {"r²SCAN+rVV10": -62.6, "r²SCAN": -60.2, "PBEsol": -59.3, "LDA": -62.3, "HSE06": -63.9, "methods_agree_on_the_sign": "yes"}}, "lowest_of_these": {"r²SCAN+rVV10": "antipolar", "r²SCAN": "antipolar", "PBEsol": "antipolar", "LDA": "antipolar", "HSE06": "antipolar"}, "changes": {"from": "Hf0.5Zr0.5O2 with Ca on 3.12% of the cation sites and compensating vacancies on 1.56% of the O sites, as a (001) film at 0% biaxial strain", "the monoclinic (P2₁/c) phase's energy over that of the polar phase in the film's named orientation, in meV per formula unit": {"r²SCAN+rVV10": 6.0, "r²SCAN": 4.1, "PBEsol": 7.5, "LDA": 9.8, "HSE06": 6.5, "methods_agree_on_the_sign": "yes"}, "the antipolar orthorhombic (Pbca) phase's energy over that of the polar phase in the film's named orientation, in meV per formula unit": {"r²SCAN+rVV10": -75.4, "r²SCAN": -72.8, "PBEsol": -71.4, "LDA": -75.1, "HSE06": -75.8, "methods_agree_on_the_sign": "yes"}, "the tetragonal (P4₂/nmc) phase's energy over that of the polar phase in the film's named orientation, in meV per formula unit": {"r²SCAN+rVV10": -38.1, "r²SCAN": -36.1, "PBEsol": -38.0, "LDA": -44.6, "HSE06": -41.9, "methods_agree_on_the_sign": "yes"}, "the best-oriented polar phase's energy over that of the polar phase in the film's named orientation, in meV per formula unit": {"r²SCAN+rVV10": -62.6, "r²SCAN": -60.2, "PBEsol": -59.3, "LDA": -62.3, "HSE06": -63.9, "methods_agree_on_the_sign": "yes"}, "the polar phase's gap, in eV": {"r²SCAN+rVV10": 0.08, "r²SCAN": 0.08, "PBEsol": 0.05, "LDA": 0.04, "HSE06": 0.07, "methods_agree_on_the_sign": "yes"}, "the polar phase's last filled and first empty levels, in eV": {"HSE06": [0.06, 0.13]}}, "phases": {"polar orthorhombic (Pca2₁)": {"search": "PET-MAD relaxed 17 starts, of which 17 kept this phase, and r²SCAN+rVV10 refined 1.", "r²SCAN+rVV10": {"a_b_c_A": [5.095, 4.894, 5.191], "angles_deg": [89.8, 90.2, 90.0], "volume_per_cation_site_A3": 32.36, "by_element": {"Ca": {"coordination": 5.8, "bond_A": 2.267, "bader_charge_e": 1.57}, "Hf": {"coordination": 6.7, "bond_A": 2.105, "bader_charge_e": 2.72}, "Zr": {"coordination": 6.7, "bond_A": 2.119, "bader_charge_e": 2.68}, "O": {"coordination": 3.4, "bond_A": 2.112, "bader_charge_e": -1.35}}, "mean_anion_shifts_from_fluorite_A": {"tetragonal_along_a": 0.327, "polar_along_c": 0.294, "antipolar_along_c": 0.294}, "mean_stress_in_the_plane_GPa": -15.0, "rms_shift_from_the_pure_phase_A": 0.1}, "r²SCAN": {"a_b_c_A": [5.111, 4.904, 5.203], "angles_deg": [89.8, 90.2, 90.0]}, "PBEsol": {"a_b_c_A": [5.088, 4.888, 5.187], "angles_deg": [89.8, 90.2, 90.0]}, "LDA": {"a_b_c_A": [5.043, 4.851, 5.148], "angles_deg": [89.8, 90.2, 90.0]}, "gap_eV": {"r²SCAN+rVV10": 4.04, "r²SCAN": 4.11, "PBEsol": 3.61, "LDA": 3.57, "HSE06": 5.18}, "lowest_sites_found": [{"what": "anion vacancy", "bonded_sites": ["Ca", "Hf", "Zr"], "nearest_dopant_A": 2.0}]}, "monoclinic (P2₁/c)": {"search": "PET-MAD relaxed 20 starts, of which 20 kept this phase, and r²SCAN+rVV10 refined 4.", "r²SCAN+rVV10": {"a_b_c_A": [5.095, 4.894, 5.407], "angles_deg": [97.6, 90.0, 90.0], "volume_per_cation_site_A3": 33.41, "by_element": {"Ca": {"coordination": 5.7, "bond_A": 2.243, "bader_charge_e": 1.56}, "Hf": {"coordination": 6.5, "bond_A": 2.098, "bader_charge_e": 2.71}, "Zr": {"coordination": 6.5, "bond_A": 2.11, "bader_charge_e": 2.67}, "O": {"coordination": 3.3, "bond_A": 2.106, "bader_charge_e": -1.35}}, "mean_stress_in_the_plane_GPa": -14.3}, "r²SCAN": {"a_b_c_A": [5.111, 4.904, 5.44], "angles_deg": [97.7, 90.0, 90.0]}, "PBEsol": {"a_b_c_A": [5.088, 4.888, 5.416], "angles_deg": [97.9, 90.0, 90.0]}, "LDA": {"a_b_c_A": [5.043, 4.851, 5.365], "angles_deg": [97.9, 90.0, 90.0]}, "gap_eV": {"r²SCAN+rVV10": 4.14, "r²SCAN": 4.25, "PBEsol": 3.73, "LDA": 3.65, "HSE06": 5.28}, "last_filled_and_first_empty_levels'_shifts_from_the_polar_phase_eV": {"HSE06": [-0.1, 0.0]}, "lowest_sites_found": [{"what": "anion vacancy", "bonded_sites": ["Ca", "Hf", "Zr"], "nearest_dopant_A": 2.0}]}, "antipolar orthorhombic (Pbca)": {"search": "PET-MAD relaxed 17 starts, of which 17 kept this phase, and r²SCAN+rVV10 refined 1.", "r²SCAN+rVV10": {"a_b_c_A": [5.095, 4.894, 5.295], "angles_deg": [89.8, 89.9, 90.0], "volume_per_cation_site_A3": 33.01, "by_element": {"Ca": {"coordination": 6.0, "bond_A": 2.296, "bader_charge_e": 1.58}, "Hf": {"coordination": 6.7, "bond_A": 2.121, "bader_charge_e": 2.72}, "Zr": {"coordination": 6.7, "bond_A": 2.14, "bader_charge_e": 2.68}, "O": {"coordination": 3.4, "bond_A": 2.131, "bader_charge_e": -1.35}}, "mean_stress_in_the_plane_GPa": -4.1}, "r²SCAN": {"a_b_c_A": [5.111, 4.904, 5.306], "angles_deg": [89.8, 89.9, 90.0]}, "PBEsol": {"a_b_c_A": [5.088, 4.888, 5.289], "angles_deg": [89.8, 89.9, 90.0]}, "LDA": {"a_b_c_A": [5.043, 4.851, 5.249], "angles_deg": [89.8, 89.9, 90.0]}, "gap_eV": {"r²SCAN+rVV10": 4.32, "r²SCAN": 4.41, "PBEsol": 3.85, "LDA": 3.79, "HSE06": 5.47}, "last_filled_and_first_empty_levels'_shifts_from_the_polar_phase_eV": {"HSE06": [-0.21, 0.08]}, "lowest_sites_found": [{"what": "anion vacancy", "bonded_sites": ["Ca", "Hf", "Hf"], "nearest_dopant_A": 2.0}]}, "tetragonal (P4₂/nmc)": {"search": "PET-MAD relaxed 17 starts, of which 17 kept this phase, and r²SCAN+rVV10 refined 1.", "r²SCAN+rVV10": {"a_b_c_A": [5.095, 4.894, 5.227], "angles_deg": [90.1, 90.0, 90.0], "volume_per_cation_site_A3": 32.59, "by_element": {"Ca": {"coordination": 6.7, "bond_A": 2.292, "bader_charge_e": 1.57}, "Hf": {"coordination": 6.5, "bond_A": 2.119, "bader_charge_e": 2.73}, "Zr": {"coordination": 6.7, "bond_A": 2.138, "bader_charge_e": 2.69}, "O": {"coordination": 3.3, "bond_A": 2.132, "bader_charge_e": -1.36}}, "mean_stress_in_the_plane_GPa": -9.4, "rms_shift_from_the_pure_phase_A": 0.1, "share_of_Hf_and_Zr_with_eight_bonds_of_those_that_vacancies_allow": 1}, "r²SCAN": {"a_b_c_A": [5.111, 4.904, 5.253], "angles_deg": [90.1, 89.9, 90.0]}, "PBEsol": {"a_b_c_A": [5.088, 4.888, 5.213], "angles_deg": [90.1, 90.0, 90.0]}, "LDA": {"a_b_c_A": [5.043, 4.851, 5.146], "angles_deg": [90.2, 90.1, 90.0]}, "gap_eV": {"r²SCAN+rVV10": 4.35, "r²SCAN": 4.39, "PBEsol": 3.9, "LDA": 3.88, "HSE06": 5.5}, "last_filled_and_first_empty_levels'_shifts_from_the_polar_phase_eV": {"HSE06": [0.01, 0.33]}, "lowest_sites_found": [{"what": "anion vacancy", "bonded_sites": ["Ca", "Hf", "Hf", "Zr"], "nearest_dopant_A": 2.0}]}, "best-oriented polar": {"search": "PET-MAD relaxed 18 starts, of which 18 kept this phase, and r²SCAN+rVV10 refined 1.", "r²SCAN+rVV10": {"a_b_c_A": [5.095, 4.894, 5.314], "angles_deg": [89.9, 90.2, 90.0], "volume_per_cation_site_A3": 33.13, "by_element": {"Ca": {"coordination": 5.9, "bond_A": 2.288, "bader_charge_e": 1.57}, "Hf": {"coordination": 6.7, "bond_A": 2.12, "bader_charge_e": 2.72}, "Zr": {"coordination": 6.6, "bond_A": 2.134, "bader_charge_e": 2.68}, "O": {"coordination": 3.4, "bond_A": 2.127, "bader_charge_e": -1.35}}, "mean_stress_in_the_plane_GPa": -5.3}, "r²SCAN": {"a_b_c_A": [5.111, 4.904, 5.329], "angles_deg": [89.9, 90.2, 90.0]}, "PBEsol": {"a_b_c_A": [5.088, 4.888, 5.307], "angles_deg": [89.9, 90.2, 90.0]}, "LDA": {"a_b_c_A": [5.043, 4.851, 5.264], "angles_deg": [89.9, 90.2, 90.0]}, "gap_eV": {"r²SCAN+rVV10": 4.04, "r²SCAN": 4.11, "PBEsol": 3.63, "LDA": 3.58, "HSE06": 5.19}, "last_filled_and_first_empty_levels'_shifts_from_the_polar_phase_eV": {"HSE06": [-0.12, -0.12]}}, "non-polar orthorhombic (Pbcn)": {"not_found": "It wasn't found without stress, so it wasn't tried as a film."}}, "r²SCAN+rVV10_structure_of_the_polar_phase": {"cell_A": [[10.191, 0.0, 0.0], [0.0, 9.787, 0.0], [-0.038, 0.03, 10.382]], "fractional_positions": {"Ca": "0.0094 0.0026 0.0076", "Hf": "0.0190 0.0119 0.4959; 0.9845 0.2386 0.7480; 0.0186 0.5080 0.4982; 0.9836 0.7402 0.2548; 0.2682 0.2405 0.4994; 0.2702 0.7417 0.4996; 0.4826 0.2406 0.2496; 0.4836 0.2390 0.7493; 0.5114 0.5058 0.0016; 0.5180 0.5099 0.5023; 0.4811 0.7406 0.2514; 0.7368 0.0137 0.7470; 0.7695 0.2399 0.9979; 0.7687 0.2403 0.4992; 0.7488 0.7367 0.0120", "Zr": "0.9859 0.2403 0.2476; 0.0138 0.5147 0.0013; 0.9909 0.7367 0.7343; 0.2340 0.0119 0.2513; 0.2310 0.0118 0.7493; 0.2624 0.2371 0.9981; 0.2341 0.5113 0.2489; 0.2347 0.5069 0.7511; 0.2664 0.7429 0.9974; 0.5191 0.0122 0.9989; 0.5179 0.0122 0.4990; 0.4846 0.7410 0.7496; 0.7363 0.0148 0.2466; 0.7335 0.5063 0.2538; 0.7363 0.5082 0.7564; 0.7651 0.7419 0.5023", "O": "0.1321 0.1506 0.1279; 0.1226 0.1520 0.3763; 0.1290 0.1499 0.6212; 0.1256 0.1576 0.8682; 0.0628 0.4190 0.1828; 0.1865 0.4139 0.4336; 0.0649 0.4139 0.6809; 0.1861 0.4184 0.9401; 0.1265 0.6574 0.1242; 0.1221 0.6499 0.3757; 0.1338 0.6466 0.6206; 0.1149 0.6473 0.8715; 0.0649 0.9160 0.2122; 0.1915 0.9179 0.4433; 0.0615 0.9156 0.6796; 0.1777 0.9006 0.9179; 0.3831 0.1027 0.1232; 0.3723 0.1049 0.3750; 0.3813 0.1036 0.6241; 0.3721 0.0992 0.8739; 0.3140 0.3373 0.1860; 0.4374 0.3384 0.4345; 0.3154 0.3365 0.6820; 0.4348 0.3364 0.9295; 0.3795 0.6021 0.1259; 0.3716 0.6029 0.3759; 0.3819 0.6019 0.6247; 0.3683 0.6033 0.8758; 0.3170 0.8397 0.1802; 0.4376 0.8391 0.4295; 0.3157 0.8370 0.6810; 0.4408 0.8378 0.9342; 0.6290 0.1520 0.1232; 0.6224 0.1509 0.3730; 0.6308 0.1512 0.6239; 0.6212 0.1489 0.8738; 0.5626 0.4126 0.1839; 0.6857 0.4138 0.4356; 0.5662 0.4144 0.6878; 0.6865 0.4178 0.9388; 0.6245 0.6451 0.1309; 0.6187 0.6497 0.3781; 0.6333 0.6465 0.6296; 0.6144 0.6457 0.8804; 0.5723 0.9078 0.1779; 0.6881 0.9148 0.4311; 0.5671 0.9140 0.6826; 0.7038 0.9146 0.9312; 0.8740 0.1132 0.1283; 0.8723 0.1031 0.3748; 0.8809 0.1023 0.6211; 0.8677 0.1108 0.8681; 0.8167 0.3440 0.1765; 0.9343 0.3395 0.4303; 0.8140 0.3392 0.6786; 0.9289 0.3527 0.9188; 0.8753 0.6061 0.1266; 0.8703 0.6040 0.3769; 0.8824 0.5993 0.6257; 0.8710 0.6438 0.8820; 0.8263 0.8470 0.1660; 0.9370 0.8352 0.4384; 0.8177 0.8388 0.6865"}}, "run_times": ["one phase's search with PET-MAD, and its r²SCAN+rVV10 relaxations in our DFT code, 5 runs (95 atoms): 426 to 1,090 s each on 4 vCPUs (AMD EPYC).", "one phase's search with PET-MAD, and its r²SCAN+rVV10 relaxations in our DFT code, 5 runs (95 atoms): 590 to 1,316 s each on 8 vCPUs (AMD EPYC).", "tighter r²SCAN+rVV10 relaxations of the phases in our DFT code, 6 runs (95 atoms): 55 to 121 s each on 8 vCPUs (AMD EPYC, Intel Xeon).", "one phase's r²SCAN+rVV10 relaxations in our DFT code as a clamped film, with starts and steps from PET-MAD, 5 runs (95 atoms): 119 to 538 s each on 8 vCPUs (AMD EPYC).", "r²SCAN+rVV10 single points in our DFT code, with a search for lower electronic states and Bader charges (95 atoms): 2,133 s on 8 vCPUs (AMD EPYC 9755).", "the phases, bands and saddle relaxed again in r²SCAN, in our DFT code, with steps from PET-MAD (95 atoms): 1,358 s on 8 vCPUs (AMD EPYC).", "tighter r²SCAN relaxations of the phases in our DFT code (95 atoms): 436 s on 8 vCPUs (Intel Xeon).", "r²SCAN single points in our DFT code, with a search for lower electronic states (95 atoms): 1,301 s on 8 vCPUs (Intel Xeon).", "the phases, bands and saddle relaxed again in PBEsol, in our DFT code, with steps from PET-MAD (95 atoms): 3,732 s on 8 vCPUs (Intel Xeon).", "tighter PBEsol relaxations of the phases in our DFT code (95 atoms): 184 s on 8 vCPUs (AMD EPYC).", "PBEsol single points in our DFT code, with a search for lower electronic states (95 atoms): 678 s on 8 vCPUs (Intel Xeon).", "the phases, bands and saddle relaxed again in LDA, in our DFT code, with steps from PET-MAD (95 atoms): 1,747 s on 8 vCPUs (AMD EPYC).", "tighter LDA relaxations of the phases in our DFT code (95 atoms): 291 s on 8 vCPUs (Intel Xeon).", "LDA single points in our DFT code, with a search for lower electronic states (95 atoms): 328 s on 8 vCPUs (Intel Xeon).", "HSE06 single points in our DFT code, with a search for lower electronic states (95 atoms): 6,651 s on 16 vCPUs (Intel Xeon)."]}